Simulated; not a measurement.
{"formula": "NaGdP4O12", "space_group": "P2_1/c", "property": "band gap", "method": {"name": "HSE06, without phonons or spin–orbit coupling", "program": "dft", "known_error": "In our tests on 19 crystals other than halides to which it gave over 6 eV, HSE06 missed the measured gap, mostly an edge of absorption, by 0.65 eV on average, and was usually too narrow."}, "notes": ["HSE06 with spin–orbit coupling isn't set up here for magnets.", "Coordinates of k are in the reciprocal axes of the conventional cell.", "The remaining notes are on the crystal's structure and ground state.", "r²SCAN can choose the wrong magnetic order, or give one to a crystal that really has none."], "caution": "The crystal's structure or ground state is in some doubt; see the notes after the results.", "values": {"band_gap_eV": 7.67, "gap_type": "direct", "valence_top_at": "Γ", "conduction_bottom_at": "Γ", "least_direct_gap_eV": 7.67, "band_gap_with_spin_orbit_eV": null}, "structure": {"cell": {"a": 7.184, "b": 13.064, "c": 12.1, "beta": 125.83}, "sites": [["Na", "4e", 0.0631, 0.222, 0.0634], ["Gd", "4e", 0.4628, 0.2183, 0.9764], ["P", "4e", 0.0057, 0.602, 0.257], ["P", "4e", 0.1142, 0.615, 0.7361], ["P", "4e", 0.3428, 0.6287, 0.196], ["P", "4e", 0.4293, 0.0905, 0.6993], ["O", "4e", 0.0746, 0.513, 0.7903], ["O", "4e", 0.095, 0.626, 0.1665], ["O", "4e", 0.0954, 0.1475, 0.8979], ["O", "4e", 0.1916, 0.6089, 0.4063], ["O", "4e", 0.203, 0.1663, 0.295], ["O", "4e", 0.2185, 0.6892, 0.8505], ["O", "4e", 0.2969, 0.5805, 0.7083], ["O", "4e", 0.3261, 0.7116, 0.106], ["O", "4e", 0.3437, 0.1623, 0.5831], ["O", "4e", 0.3506, 0.5219, 0.1343], ["O", "4e", 0.3609, 0.1103, 0.7922], ["O", "4e", 0.4757, 0.1328, 0.1547]], "relaxed_in": "r²SCAN", "starting_structure": "a calculated one from the Materials Project"}, "ground_state": {"method": "r²SCAN", "program": "dft", "energy_above_hull_meV_per_atom": 0, "band_gap_eV": 5.21, "magnetic_order": "ferromagnetic", "kind_of_order_is_decided_in_this_method": false}, "notes_on_the_results": {"notes": ["Both edges belong to the majority spin.", "The valence bands are as high at a point near k = (0.28, 0, −0.3), to within 0.01 eV.", "The remaining notes are on the crystal's structure and ground state.", "The magnetic order is undecided, since the lowest states are too close to rank with confidence."]}, "run_times": {"this_property": ["HSE06 single point with band energies (72 atoms, 6 k-points, bands at 7 k-points, spin-polarised): 2.4 min on 32 vCPUs (Intel Xeon)."]}}